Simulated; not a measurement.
{"formula": "SrUZrS6", "space_group": "P-31c", "property": "electric field gradients and quadrupole couplings", "method": {"name": "r²SCAN+rVV10", "program": "dft", "known_error": "In our tests on 74 crystals, 83 quadrupole couplings of various elements lay typically 10% from the measured ones, and within 25% four times in five, though small ones can be far off."}, "notes": ["The gradients are for atoms at rest. Vzz is the tensor's principal value of largest size. A coupling is the size of eQVzz/h, for the isotope's tabulated quadrupole moment Q (Stone, IAEA, INDC(NDS)-0833, 2021). The gradients are calculated with harder PAW data than usual, which can change the gradients at elements other than U by about a tenth.", "Spin–orbit coupling is left out, which can move the gradients at and beside U. In our tests it moved some heavy elements' by next to nothing, and Bi's in Bi₂Se₃ by over half.", "The remaining notes are on the crystal's structure and ground state.", "The gap in r²SCAN+rVV10 is typically 20 to 30% too narrow, by our tests.", "With spin–orbit coupling a gap in r²SCAN+rVV10 is usually too narrow, so it needn't be nearer the real one than the gap without."], "structure": {"cell": {"a": 6.626, "c": 12.495}, "sites": [["Sr", "2b", 0, 0, 0], ["U", "2c", "1/3", "2/3", 0.25], ["Zr", "2d", "2/3", "1/3", 0.25], ["S", "12i", 0.0012, 0.3764, 0.1324]], "relaxed_in": "r²SCAN+rVV10", "starting_structure": "a calculated one from the Alexandria database"}, "values": {"sites": {"Sr": {"Vzz_1e21_V_per_m2": 0.21, "asymmetry": 0.0, "isotope": "87Sr", "quadrupole_coupling_size_MHz": 1.55, "highest_NQR_line_MHz": 0.258}, "U": {"Vzz_1e21_V_per_m2": -5.58, "asymmetry": 0.0, "Vzz_axis": "along c"}, "Zr": {"Vzz_1e21_V_per_m2": -2.39, "asymmetry": 0.0, "isotope": "91Zr", "quadrupole_coupling_size_MHz": 10.2, "highest_NQR_line_MHz": 3.05}, "S": {"Vzz_1e21_V_per_m2": 1.39, "asymmetry": 0.64, "isotope": "33S", "quadrupole_coupling_size_MHz": 2.33, "highest_NQR_line_MHz": 1.24}}}, "ground_state": {"method": "r²SCAN+rVV10", "program": "dft", "energy_above_hull_meV_per_atom": 108, "magnetic_order": "none"}, "run_times": {"this_property": ["r²SCAN+rVV10 single point with electric field gradients (18 atoms, 108 k-points, 800 eV cutoff): 56 s on 16 vCPUs (Intel Xeon)."]}}